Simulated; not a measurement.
{"formula": "La3Rh2IrSn3", "space_group": "P-62m", "property": "Mössbauer parameters", "of": {"nucleus": "193Ir"}, "method": {"name": "r²SCAN", "program": "dft", "known_error": "These runs use's own PAW data, which differ from the ground state's."}, "notes": ["Spin–orbit coupling is left out, which can move the gradients at and beside Ir and Sn. In our tests it moved some heavy elements' by next to nothing, and Bi's in Bi₂Se₃ by over half."], "values": {"sites": {"Ir": {"isomer_shift_mm_per_s": -0.03, "quadrupole_splitting_mm_per_s": -0.2, "Vzz_1e21_V_per_m2": -1.3, "asymmetry": 0, "Vzz_axis": "along c"}}}, "structure": {"cell": {"a": 7.523, "c": 4.237}, "sites": [["La", "3f", 0.4153, 0, 0], ["Rh", "2d", "1/3", "2/3", 0.5], ["Ir", "1a", 0, 0, 0], ["Sn", "3g", 0.7546, 0, 0.5]], "relaxed_in": "r²SCAN", "starting_structure": "a calculated one from the Open Quantum Materials Database"}, "ground_state": {"method": "r²SCAN", "program": "dft", "energy_above_hull_meV_per_atom": 2, "magnetic_order": "none"}, "notes_on_the_results": {"notes": ["The parameters are for atoms at rest. Velocities are for the γ ray of 73 keV. The splitting has the sign of eQVzz, for the ground level's tabulated quadrupole moment Q of +751 mb (Stone, IAEA, INDC(NDS)-0833, 2021).", "By Löwdin's projections in the DFT code, Ir's d orbitals hold 8.10 electrons, and dxy + dx²−y² − (dxz + dyz)/2 − dz² is +0.13, with z along the axis of Vzz. These counts move charge from anions to cations, so they compare only between sites with like neighbours, and to about 0.03 electron. A positive imbalance makes Vzz more positive, but uneven p orbitals, which aren't counted, often outweigh it.", "The isomer shift is against Ir metal, from the density at the nucleus by a straight line that is fitted to the measured shifts of 7 sites. So few sites make the known error itself unsure, and five of them are complex ions, which we calculated in salts of our own choice."]}, "run_times": {"this_property": ["r²SCAN single point with electric field gradients (9 atoms, 2,299 k-points): 4.5 min on 4 vCPUs (Intel Xeon).", "r²SCAN single point with electric field gradients on a coarser k-mesh as a check (9 atoms, 1,215 k-points): 84 s on 4 vCPUs (Intel Xeon).", "r²SCAN single point (9 atoms, 588 k-points): 26 s on 4 vCPUs (AMD EPYC).", "Together these used 25 vCPU-minutes."]}}